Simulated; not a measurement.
{"formula": "MgBrCl", "space_group": "P2_1/m", "property": "electric field gradients and quadrupole couplings", "method": {"name": "r²SCAN+rVV10", "program": "dft", "known_error": "In our tests on 74 crystals, 83 quadrupole couplings of various elements lay typically 10% from the measured ones, and within 25% four times in five, though small ones can be far off."}, "notes": ["The gradients are for atoms at rest. Vzz is the tensor's principal value of largest size. A coupling is the size of eQVzz/h, for the isotope's tabulated quadrupole moment Q (Stone, IAEA, INDC(NDS)-0833, 2021).", "The remaining notes are on the crystal's structure and ground state.", "The gap of a halide in r²SCAN+rVV10 is typically 25 to 35% too narrow, by our tests."], "caution": "Some of these results are doubtful; see the notes after them.", "values": {"sites": {"Mg": {"Vzz_1e21_V_per_m2": 0.195, "asymmetry": 0.15, "isotope": "25Mg", "quadrupole_coupling_size_MHz": 0.939, "highest_NQR_line_MHz": 0.28}, "Br": {"Vzz_1e21_V_per_m2": 2.5, "asymmetry": 0.98, "isotope": "79Br", "quadrupole_coupling_size_MHz": 18.7, "highest_NQR_line_MHz": 10.7}, "Cl": {"Vzz_1e21_V_per_m2": -2.58, "asymmetry": 0.44, "Vzz_axis": "along c", "isotope": "35Cl", "quadrupole_coupling_size_MHz": 5.1, "highest_NQR_line_MHz": 2.63}}}, "structure": {"cell": {"a": 6.446, "b": 3.73, "c": 6.132, "beta": 91.36}, "sites": [["Mg", "2e", 0.2437, 0.25, 0.0037], ["Br", "2e", 0.59, 0.25, 0.2472], ["Cl", "2e", 0.9129, 0.25, 0.7797]], "relaxed_in": "r²SCAN+rVV10", "starting_structure": "a calculated one from the Alexandria database"}, "ground_state": {"method": "r²SCAN+rVV10", "program": "dft", "energy_above_hull_meV_per_atom": 6, "magnetic_order": "none"}, "notes_on_the_results": {"notes": ["By Löwdin's projections, Cl's p orbital along the axis of Vzz holds 1.93 electrons, and the two across it 1.90 each on average. These counts move charge from anions to cations, so they compare only between sites with like neighbours, and to about 0.03 electron. In our tests an imbalance of under 0.2 electron followed the gradient poorly.", "Where the asymmetry is near 1, Vzz's sign and axis say little."]}, "run_times": {"this_property": ["r²SCAN+rVV10 single point with electric field gradients (6 atoms, 240 k-points): 18 s on 4 vCPUs (Intel Xeon).", "r²SCAN+rVV10 single point (6 atoms, 240 k-points): 20 s on 4 vCPUs (Intel Xeon).", "Together these used 2.5 vCPU-minutes."]}}